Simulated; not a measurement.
{"formula": "Mg3V2Al18", "space_group": "Fd-3m", "property": "surface energy and work function", "of": {"face": "(1 1 1)", "terminations": ["3 Al, with Mg3V at 0.48 Å beneath it as cut", "Mg, with 3 Al at 0.70 Å beneath it as cut"]}, "method": {"name": "r²SCAN on a slab", "program": "dft", "known_error": "In our r²SCAN tests, work functions were 0.2 eV too low on average and up to 0.7 (37 faces of 16 crystals), and five elements' mean surface energies within 21% of measurement; compounds' are untested."}, "notes": ["The surface stress is rough: in our test on one face of a metal, it went from 0.8 to 1.9 N/m with the mesh and the thickness.", "The cut breaks 23.1 Mg–Al (3.10 to 3.21 Å), 19.8 Al–Al (2.69 to 2.82 Å), 3.3 Mg–Mg (3.13 Å) and 3.3 V–Al (2.57 Å) bonds per nm², for the two new faces together.", "The slab's two sides differ, so its energy and stress are their means, and any pair of numbers is in the order of the terminations.", "The slab is bare and stoichiometric. A learned potential (PET-OMat) chose its cut and starting positions, from which r²SCAN relaxed it, with its middle held. A reconstruction may have been missed, and no other thickness was tried."], "values": {"mean_surface_energy_J_per_m2": 1.17, "work_function_eV": [4.18, 4.22], "mean_tensile_surface_stress_averaged_over_directions_N_per_m": 2.1, "outer_atoms_move_out_from_slab_middle_A": [{"Al": 0.0}, {"Mg": -0.45}]}, "structure": {"origin_choice": 2, "cell": {"a": 14.478}, "sites": [["Mg", "8a", 0.125, 0.125, 0.125], ["Mg", "16c", 0, 0, 0], ["V", "16d", 0.5, 0.5, 0.5], ["Al", "48f", 0.4856, 0.125, 0.125], ["Al", "96g", 0.0584, 0.0584, 0.3257]], "relaxed_in": "r²SCAN", "starting_structure": "a calculated one from the Materials Project", "slab": {"atoms": 92, "thickness_A": 16.7, "surface_cell": {"a": 10.24, "b": 10.24, "gamma": 120.0}}}, "ground_state": {"method": "r²SCAN", "program": "dft", "energy_above_hull_meV_per_atom": 0, "magnetic_order": "none"}, "notes_on_the_results": {"notes": ["Another cut of this face gives 1.1 J/m², as the mean of its two sides."]}, "run_times": {"this_property": ["The learned potential PET-OMat, first guess at the structure, which DFT may not use (46 atoms): 10 s on 4 vCPUs (AMD EPYC).", "The learned potential PET-OMat, screening and relaxations of candidate slabs, 4 runs: from 97 s (at most 112 atoms, 1 face) to 5.3 min (at most 200 atoms, 5 faces) on 16 vCPUs (AMD EPYC), summing to 11 min.", "r²SCAN relaxation in a fixed cell, 5 runs (92 atoms, cell with vacuum): from 49 s (16 k-points, 5 steps) to 1.9 min (12 k-points, 6 steps) on 16 vCPUs (AMD EPYC), summing to 6.4 min.", "r²SCAN single point, 8 runs: from 49 s (92 atoms, 36 k-points, cell with vacuum) to 1.8 min (92 atoms, 24 k-points, cell with vacuum) on 16 vCPUs (AMD EPYC), summing to 11 min.", "Together these used 7.5 vCPU-hours.", "These runs were for 5 cuts of its faces together."]}}